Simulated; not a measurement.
{"material": "amorphous SiO₂/largely crystalline HfO₂ with an oxide layer of 75% Lu and 25% Ga", "family": "dipole layers between amorphous silica and largely crystalline hafnia", "design": {"dopant": "Ga", "codopant": "Lu", "share": 75}, "added_cations_1e14_per_cm2": {"Ga": 1.81, "Lu": 5.44}, "method": "Learned potentials made this structure. NEP89 quenched the two films, and PET-MAD relaxed them, and then, with every mass set to 25 u, melted the middle of the stack at 5000 K, held it at 3200 K for 4.5 ps, cooled it to 1400 K in 9 ps and then to 100 K, and relaxed it. r²SCAN at 500 eV (PAW, Γ point, dipole correction) then relaxed it for up to 12 steps, towards 0.12 eV/Å. Atoms tagged 0 stayed where the potentials put them, and those tagged 2 moved as one body. The undoped stacks' and crystalline oxides' values were calculated beforehand in the DFT code, with the same PAW files. A threshold shift is the vacuum step of a blank, which is the same stack with a layer of HfO₂, less this stack's.", "check_against_measurements": "This method missed its check: for six elements, differences between mean shifts were 0.32 V off, where 0.25 was allowed and predicting no change gives 0.44. That supports a large change's direction, and not its size. The other quantities are unchecked. No measured shift was compared for Ga. No measured shift was compared for Lu.", "limits": "There is no silicon channel, gate metal or fixed charge, and the layer was put at the interface by hand. The potentials have no explicit long-range electrostatics. PET-MAD's energies favour large dipoles more than r²SCAN's do, so it probably exaggerates differences between layers. The slab's free faces can set its gap. The melt's height is fixed by an assumed volume for each oxide, which the added thickness mostly repeats.", "note": "This is one small glass. Its step scatters from glass to glass by 0.6 to 1.2 V, depending on the layer, so only the mean of many is a prediction. A state's shares are as the DFT code divides it among the atoms, and another division would give other shares.", "zero_of_the_shifts": "The blank only adds HfO₂ to HfO₂, which should shift nothing, yet its vacuum step lies 0.26 ± 0.05 V from that of the stack with no layer, for an unknown cause. So the zero of these shifts is unsure by about that much, and those from the blank were mostly more negative than the measured ones. This layer's mean shift is negative from the blank and positive from the stack with no layer, so the calculation doesn't show which way it moves a threshold.", "threshold_shift_of_all_cells_V": {"mean": -0.138, "standard_error": 0.07, "cells": 128, "mean_from_the_stack_with_no_layer": 0.127}, "r2SCAN": {"vacuum_step_hafnia_less_silica_eV": 0.15, "slab_gap_eV": 3.548, "highest_filled_state_shares": {"O": 0.96, "Si": 0.0, "Hf": 0.04, "Lu": 0.0, "Ga": 0.0}, "lowest_empty_state_shares": {"O": 0.59, "Si": 0.39, "Hf": 0.01, "Lu": 0.01, "Ga": 0.0}, "threshold_shift_V": -1.502, "largest_force_left_eV_per_angstrom": 0.135, "dopants": {"Ga": {"effective_coordination_number": 4.68, "oxygen_bond_angstrom": 1.906, "share_of_its_oxygens_on_Si": 0.1, "share_of_its_oxygens_on_Hf": 0.9}, "Lu": {"effective_coordination_number": 5.27, "oxygen_bond_angstrom": 2.21, "share_of_its_oxygens_on_Si": 0.43, "share_of_its_oxygens_on_Hf": 0.71}}, "Si_O_Si_bridges": 41, "oxygens_on_one_Si": 13, "O_O_bonds": 0}, "structure_from_the_learned_potentials": {"cell_angstrom": [10.5, 10.5, 29.0], "elements": "O O O O Si O O Si O Si O Si O O O O O Si Si O O Si Si Si O Si O O O Si O O O Si Si O O O Si O Si O O Si O Si O O Si O O O O O Si O O O O O O Si O Si Si O O O Si O O Si O O Hf O O O O O Hf O Hf Hf O O O Hf Hf O Hf Hf O O Hf Hf O O O O O O O O O Hf O O Hf Hf O O O O O O O Hf O O O Hf Hf Hf O Hf Hf O O O Hf O O O Hf O O O Hf O Hf O Hf O O O O Lu Lu O O O O O Lu O Ga Lu Lu O O Lu O Ga", "tags": "11101010110011101010101001111111010100000111000000000001100111001111000111221212221211212222211111112212122121221211212111211122221221122111212211111111111111111111", "positions_angstrom": [[1.933, 8.705, 12.44], [7.804, 8.318, 9.82], [6.934, 1.508, 12.102], [5.884, 2.443, 5.614], [0.05, 1.101, 11.146], [0.564, 1.267, 5.529], [6.141, 9.366, 11.707], [8.22, 1.629, 8.414], [8.422, 5.889, 9.582], [4.425, 5.266, 10.396], [4.979, 0.571, 7.38], [3.121, 4.092, 7.797], [6.851, 6.6, 11.561], [0.517, 1.854, 9.788], [3.089, 6.672, 13.989], [8.508, 2.124, 5.375], [8.26, 8.389, 12.613], [9.2, 8.319, 5.992], [1.477, 8.272, 9.085], [8.0, 7.351, 5.386], [5.59, 0.844, 9.981], [5.835, 0.018, 8.633], [7.277, 8.18, 11.366], [1.862, 1.843, 8.892], [3.276, 1.653, 5.746], [4.281, 7.94, 9.117], [8.308, 2.058, 9.935], [3.341, 4.858, 9.216], [7.861, 4.064, 11.553], [1.914, 7.789, 13.72], [5.93, 4.78, 9.932], [0.416, 7.701, 10.03], [7.012, 6.582, 7.663], [7.294, 5.302, 10.637], [3.934, 6.487, 6.284], [2.916, 8.778, 9.515], [9.583, 1.3, 7.611], [5.411, 6.386, 5.59], [4.66, 1.943, 6.564], [0.157, 7.94, 5.342], [6.974, 6.236, 6.061], [9.862, 10.221, 10.88], [3.001, 1.778, 10.096], [8.125, 2.463, 11.481], [1.915, 0.639, 7.8], [9.534, 1.0, 6.008], [1.792, 3.168, 7.929], [2.84, 7.321, 5.425], [8.152, 7.243, 8.623], [7.395, 0.229, 8.226], [2.162, 9.77, 5.539], [4.149, 7.168, 7.726], [7.429, 4.682, 5.743], [3.195, 5.057, 6.509], [1.643, 8.293, 5.922], [4.329, 0.739, 12.219], [4.487, 6.915, 10.306], [9.048, 9.944, 5.741], [7.467, 2.858, 7.656], [0.389, 7.16, 13.721], [4.071, 4.809, 11.858], [5.794, 0.471, 11.53], [4.41, 3.12, 7.653], [1.981, 0.748, 6.155], [2.942, 1.538, 11.734], [9.617, 2.108, 12.098], [5.457, 8.991, 8.892], [2.748, 2.65, 12.853], [7.337, 3.072, 6.048], [9.196, 7.953, 7.595], [1.437, 8.235, 7.519], [5.437, 4.042, 16.189], [2.678, 0.646, 15.159], [8.982, 6.482, 18.289], [2.259, 0.567, 23.23], [0.506, 6.966, 23.654], [4.617, 0.56, 17.03], [2.262, 9.814, 21.645], [9.547, 0.687, 19.045], [5.76, 9.821, 21.642], [9.258, 0.569, 23.228], [5.759, 7.294, 21.843], [9.324, 9.268, 19.258], [5.759, 0.571, 23.226], [9.823, 3.648, 17.828], [2.16, 0.709, 18.426], [5.759, 2.044, 21.836], [8.88, 0.21, 15.93], [7.51, 8.408, 22.126], [7.51, 4.526, 23.599], [5.759, 5.821, 23.231], [0.511, 3.154, 22.128], [4.01, 4.525, 23.602], [2.92, 8.45, 17.549], [9.462, 4.894, 19.476], [1.131, 4.487, 16.623], [7.74, 9.31, 17.729], [3.929, 3.353, 20.012], [2.137, 3.348, 18.032], [0.469, 3.288, 20.053], [0.509, 4.524, 23.599], [9.26, 7.289, 21.833], [0.577, 8.421, 19.895], [7.512, 6.968, 23.652], [9.877, 5.118, 15.774], [7.51, 3.158, 22.125], [2.259, 7.287, 21.839], [6.91, 10.454, 15.062], [4.008, 8.406, 22.129], [0.467, 1.915, 18.511], [7.51, 9.776, 23.6], [0.508, 9.773, 23.596], [7.521, 4.147, 19.733], [2.259, 2.037, 21.838], [5.142, 3.564, 17.751], [3.958, 8.441, 20.032], [4.007, 6.967, 23.658], [5.568, 4.801, 19.481], [9.26, 2.04, 21.838], [5.741, 7.477, 16.166], [6.088, 6.498, 18.709], [3.734, 7.338, 15.885], [4.009, 3.157, 22.127], [1.781, 10.062, 16.697], [7.593, 8.598, 20.065], [2.379, 7.48, 19.284], [2.259, 5.817, 23.231], [5.759, 4.572, 21.644], [4.009, 1.717, 23.654], [4.011, 9.775, 23.603], [4.816, 0.572, 15.157], [7.508, 1.718, 23.651], [9.257, 9.817, 21.643], [5.104, 0.934, 19.556], [3.935, 1.886, 18.454], [9.26, 4.566, 21.641], [0.509, 1.715, 23.657], [6.963, 4.642, 16.236], [7.365, 7.339, 17.407], [1.865, 6.264, 16.553], [9.259, 5.82, 23.225], [8.318, 7.761, 15.59], [0.51, 8.403, 22.125], [2.262, 4.566, 21.646], [5.032, 2.838, 15.126], [1.721, 3.65, 14.978], [4.387, 5.233, 15.741], [10.36, 8.526, 11.997], [6.688, 8.487, 14.432], [10.042, 10.467, 14.411], [0.434, 1.288, 16.528], [1.919, 8.525, 15.217], [10.418, 9.228, 17.114], [8.507, 2.125, 15.789], [5.704, 9.504, 19.46], [0.925, 5.741, 19.283], [8.612, 3.85, 16.276], [1.064, 1.655, 14.29], [10.366, 7.288, 15.799], [1.445, 0.835, 12.016], [3.562, 5.814, 19.341], [3.485, 4.406, 13.844], [4.559, 9.108, 14.734], [2.277, 4.452, 19.692]]}, "structure_after_r2SCAN": {"cell_angstrom": [10.5, 10.5, 29.0], "elements": "O O O O Si O O Si O Si O Si O O O O O Si Si O O Si Si Si O Si O O O Si O O O Si Si O O O Si O Si O O Si O Si O O Si O O O O O Si O O O O O O Si O Si Si O O O Si O O Si O O Hf O O O O O Hf O Hf Hf O O O Hf Hf O Hf Hf O O Hf Hf O O O O O O O O O Hf O O Hf Hf O O O O O O O Hf O O O Hf Hf Hf O Hf Hf O O O Hf O O O Hf O O O Hf O Hf O Hf O O O O Lu Lu O O O O O Lu O Ga Lu Lu O O Lu O Ga", "tags": "11101010110011101010101001111111010100000111000000000001100111001111000111221212221211212222211111112212122121221211212111211122221221122111212211111111111111111111", "positions_angstrom": [[2.338, 8.759, 12.283], [7.837, 8.359, 9.761], [6.965, 1.588, 12.082], [5.884, 2.443, 5.614], [0.034, 1.203, 11.15], [0.564, 1.267, 5.529], [6.346, 9.45, 11.684], [8.22, 1.629, 8.414], [8.486, 5.911, 9.559], [4.501, 5.282, 10.313], [4.979, 0.571, 7.38], [3.121, 4.092, 7.797], [6.907, 6.677, 11.515], [0.522, 1.896, 9.774], [3.524, 6.652, 13.789], [8.508, 2.124, 5.375], [8.488, 8.352, 12.535], [9.2, 8.319, 5.992], [1.492, 8.402, 9.088], [8.0, 7.351, 5.386], [5.612, 0.884, 9.956], [5.835, 0.018, 8.633], [7.44, 8.23, 11.33], [1.862, 1.843, 8.892], [3.276, 1.653, 5.746], [4.289, 7.961, 9.107], [8.313, 2.122, 9.916], [3.362, 4.864, 9.196], [7.84, 4.134, 11.542], [2.368, 7.781, 13.515], [6.009, 4.888, 9.798], [0.425, 8.037, 10.11], [7.012, 6.582, 7.663], [7.333, 5.371, 10.605], [3.934, 6.487, 6.284], [2.967, 8.865, 9.436], [9.583, 1.3, 7.611], [5.411, 6.386, 5.59], [4.66, 1.943, 6.564], [0.157, 7.94, 5.342], [6.974, 6.236, 6.061], [9.745, 10.37, 10.982], [3.022, 1.715, 10.055], [8.153, 2.548, 11.462], [1.915, 0.639, 7.8], [9.534, 1.0, 6.008], [1.792, 3.168, 7.929], [2.84, 7.321, 5.425], [8.152, 7.243, 8.623], [7.395, 0.229, 8.226], [2.162, 9.77, 5.539], [4.149, 7.168, 7.726], [7.429, 4.682, 5.743], [3.195, 5.057, 6.509], [1.643, 8.293, 5.922], [4.412, 0.75, 12.197], [4.46, 6.929, 10.296], [9.048, 9.944, 5.741], [7.467, 2.858, 7.656], [0.828, 7.187, 13.572], [4.275, 4.7, 11.746], [5.882, 0.508, 11.49], [4.41, 3.12, 7.653], [1.981, 0.748, 6.155], [2.985, 1.504, 11.695], [9.662, 2.28, 12.06], [5.488, 8.988, 8.886], [2.797, 2.686, 12.731], [7.337, 3.072, 6.048], [9.196, 7.953, 7.595], [1.437, 8.235, 7.519], [5.959, 3.994, 15.849], [3.046, 0.67, 14.91], [9.518, 6.43, 18.05], [2.826, 0.525, 22.942], [1.074, 6.924, 23.366], [5.009, 0.544, 16.71], [2.83, 9.772, 21.357], [10.2, 0.711, 18.987], [6.327, 9.779, 21.354], [9.826, 0.526, 22.94], [6.327, 7.252, 21.555], [9.972, 9.309, 19.026], [6.326, 0.529, 22.938], [10.311, 3.552, 17.546], [2.721, 0.701, 18.204], [6.326, 2.002, 21.548], [9.293, 0.172, 15.698], [8.078, 8.366, 21.838], [8.077, 4.483, 23.311], [6.326, 5.778, 22.942], [1.078, 3.111, 21.84], [4.578, 4.483, 23.314], [3.539, 8.487, 17.323], [9.956, 4.796, 19.206], [1.618, 4.631, 16.615], [8.43, 9.589, 17.465], [4.486, 3.314, 19.732], [2.7, 3.307, 17.794], [1.003, 3.285, 19.778], [1.077, 4.481, 23.311], [9.827, 7.247, 21.545], [1.17, 8.343, 19.656], [8.08, 6.926, 23.364], [10.42, 5.2, 15.614], [8.078, 3.116, 21.837], [2.827, 7.244, 21.551], [7.363, 10.539, 14.893], [4.576, 8.364, 21.841], [1.044, 1.882, 18.272], [8.077, 9.734, 23.312], [1.075, 9.731, 23.308], [8.079, 3.978, 19.484], [2.827, 1.994, 21.55], [5.683, 3.529, 17.415], [4.523, 8.423, 19.748], [4.575, 6.924, 23.37], [6.145, 4.682, 19.202], [9.828, 1.997, 21.55], [6.255, 7.616, 16.204], [6.719, 6.348, 18.501], [4.27, 7.361, 15.681], [4.576, 3.115, 21.839], [2.338, 10.025, 16.497], [8.147, 8.5, 19.629], [2.96, 7.446, 18.991], [2.826, 5.775, 22.943], [6.326, 4.53, 21.356], [4.576, 1.674, 23.366], [4.578, 9.733, 23.315], [5.135, 0.597, 14.842], [8.076, 1.676, 23.363], [9.824, 9.775, 21.354], [5.721, 1.002, 19.212], [4.458, 1.888, 18.15], [9.828, 4.524, 21.353], [1.077, 1.673, 23.369], [7.524, 4.374, 15.764], [7.937, 7.507, 17.419], [2.474, 6.34, 16.406], [9.826, 5.777, 22.937], [8.817, 7.877, 15.536], [1.078, 8.361, 21.837], [2.829, 4.523, 21.358], [5.375, 2.82, 14.822], [2.142, 3.639, 15.01], [5.002, 5.27, 15.447], [10.634, 8.916, 12.278], [7.15, 8.51, 14.384], [10.425, 10.162, 14.191], [0.859, 1.082, 16.379], [2.415, 8.515, 15.023], [11.047, 9.113, 17.044], [9.443, 2.146, 15.147], [6.217, 9.564, 19.203], [1.473, 5.617, 18.84], [9.235, 3.804, 15.888], [1.275, 1.771, 14.287], [10.86, 7.344, 15.651], [1.452, 0.826, 11.977], [4.131, 5.787, 19.078], [3.794, 4.369, 13.75], [5.023, 9.08, 14.535], [2.854, 4.428, 19.434]]}, "run_times": ["melt and quench of 2 cells with the learned potential PET-MAD, 64 runs (164 atoms): 2,304 to 6,166 s each on 4 vCPUs (AMD EPYC, Intel Xeon).", "r²SCAN relaxation, 128 runs (164 atoms): 111 to 1,505 s each on 16 vCPUs (AMD EPYC, Intel Xeon).", "HSE06 single point, 4 runs (164 atoms): 470 to 1,416 s each on 16 vCPUs (AMD EPYC, Intel Xeon)."]}